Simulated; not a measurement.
{"formula": "BaGaAlTe4", "space_group": "P4/nbm", "property": "point defect", "of": {"defect": "interstitial H"}, "method": {"name": "r²SCAN+rVV10 supercell at one k-point, searched from several starting structures in PBEsol, corrected for its size, and set against HSE06's band edges", "program": "VASP 6.6.1, with our DFT code for the band edges and the permittivity, and pydefect 0.10.1 for the correction", "known_error": "Hydrogen's levels were 0.07 eV from measured ones on average in eight semiconductors; formation energies were 0.5 eV off for Schottky and Frenkel pairs, nearly all in halides, and a like calculation of neutral oxygen vacancies was 0.8 eV off."}, "notes": ["Charges from +1 to −1 were calculated, in a supercell of 56 atoms whose images lie 13.4 Å apart. There, at one mean-value k-point, away from Γ, VASP relaxed nine defect structures with PBEsol, and then, with r²SCAN+rVV10, the best at each charge that the defect held. A relaxation stops, often at its first step in the second functional, once it is predicted to gain under 4 meV more in the first or 8 meV in the second, and that gain is counted. One that runs out of steps may have up to 50 meV left. The size correction (after Kumagai and Oba) uses a static permittivity of 9.3 to 11.8 by axis.", "H₂ is taken as no richer than at 1000 K and 1 bar, and all else is at 0 K.", "Only its likeliest places were calculated, so a lower one may have been missed. Only the nearest neighbours are listed, so longer bonds may be left out.", "The remaining notes are on the crystal's structure and ground state.", "The gap in r²SCAN+rVV10 is typically 20 to 30% too narrow, by our tests.", "With spin–orbit coupling a gap in r²SCAN+rVV10 is usually too narrow, so it needn't be nearer the real one than the gap without."], "values": {"host_band_gap_eV": 1.67, "stable_charges": [1, -1], "transition_levels": [{"charges": "+1/-1", "above_valence_band_eV": 1.4, "below_conduction_band_eV": 0.26}], "formation_energy_with_fermi_level_at_valence_band_top_eV": {"+1": 0.88, "-1": 3.68}, "formation_energy_with_fermi_level_in_mid_gap_eV": 1.71, "growth_for_these_energies": {"favours_the_defect": "most", "chemical_potentials_from_elements_at_0_K_eV": {"H": -0.71}, "in_equilibrium_with": ["H₂ gas at 1000 K and 1 bar"]}}, "structure": {"origin_choice": 2, "cell": {"a": 8.511, "c": 6.724}, "sites": [["Ba", "2a", 0.25, 0.25, 0], ["Ga", "2c", 0.75, 0.25, 0], ["Al", "2d", 0.75, 0.25, 0.5], ["Te", "8m", 0.0812, 0.9188, 0.2525]], "relaxed_in": "r²SCAN+rVV10", "starting_structure": "a calculated one, made by putting other elements into a structure from the Materials Project or the Crystallography Open Database and relaxing it with the learned potential PET-OMat"}, "ground_state": {"method": "r²SCAN+rVV10", "program": "our DFT code", "energy_above_hull_meV_per_atom": 0, "magnetic_order": "none"}, "notes_on_the_results": {"notes": ["Aligned by the mean electrostatic potential, HSE06's valence-band top lies 0.20 eV below r²SCAN+rVV10's, and its conduction-band bottom 0.17 eV above r²SCAN+rVV10's, whose gap is 1.29 eV with the supercell's settings. These values leave out spin–orbit coupling, which narrows the ground state's gap by 0.25 eV. Unless it is said below, a deep level stays put while those edges move, so its depth changes by that edge's shift.", "The level (+1/−1) takes more than one electron at once (negative U), and there the charge 0 lies 0.23 eV higher by a hydrogen-like estimate.", "At a charge of +1, it has 1 Te at 1.69 Å. At a charge of −1, it has 1 Al at 1.56 Å."]}, "run_times": {"this_property": ["Our DFT code, r²SCAN single point, 2 runs (14 atoms): 13 s (24 k-points) and 21 s (72 k-points) on 4 vCPUs (AMD EPYC).", "Our DFT code, r²SCAN single point with band energies (14 atoms, 24 k-points, bands at 34 k-points): 16 s on 16 vCPUs (AMD EPYC).", "Our DFT code, r²SCAN single point with band energies, 2 runs (14 atoms, 24 k-points): 19 s (bands at 11 k-points) and 19 s (bands at 8 k-points) on 4 vCPUs (AMD EPYC).", "Our DFT code, HSE06 single point with band energies (14 atoms, 36 k-points, bands at 1 k-point): 3.0 min on 16 vCPUs (AMD EPYC).", "Our DFT code, r²SCAN single point with band energies (14 atoms, 54 k-points, bands at 4 k-points): 16 s on 4 vCPUs (AMD EPYC).", "Our DFT code, r²SCAN DFPT Γ-point phonons, permittivity and Born charges with their ground state (14 atoms, 54 k-points, further k-points of its own for the field's response): 78 s on 16 vCPUs (AMD EPYC).", "pydefect, finite-size charge corrections, 9 runs: 2 to 3 s each on 4 vCPUs, summing to 20 s.", "Its runs, timed or not, include those on the perfect crystal, and any on an element, but not those behind its hull of competing phases."]}}